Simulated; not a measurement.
{"material": "amorphous B₃₇N₃₁C₂₇H₅ at 2.925 g/cm³", "nominal_atomic_percent": {"B": 37.0, "C": 27.0, "H": 5.0, "N": 31.0}, "how_its_cells_were_made": "Learned potentials (NEPs) cooled 6 melts of about 104 atoms (starting temperature 4000 K) at 8.8 to 560 K/ps, at the stated density. Of several coolings of each, the amorphous one of lowest energy was annealed by the learned potential PET-MAD. The amorphous ones were 5 from NEP89. VASP, in r²SCAN+rVV10 without spin, then relaxed each glass's atoms at 0 K. Springs hindered gas molecules from forming while it was hot. The density is an input. So fast a quench leaves far more dangling bonds than a real film has, and the composition may really crystallise or unmix.", "remarks": ["Some of these results are doubtful; see the notes after them."], "cells": 5, "density": {"method": "It's an input.", "g_per_cm3": 2.93}, "pressure": {"method": "The static pressure at that density, in r²SCAN+rVV10 by our DFT code.", "known_error": "It was within 1.5 GPa of VASP's in 19 films. It depends on the quench, and isn't a prediction of a deposited film's stress.", "caution": "Some of these results are doubtful; see the notes after them.", "gpa": 11.7, "notes_on_the_results": {"caution": ["At this density the quenched network is strongly compressed, so the values below aren't those of a film that is free of stress."]}}, "thermal_conductivity": {"method": "Calculated by the harmonic theory of Allen and Feldman, in r²SCAN+rVV10 without spin, by our plane-wave PAW DFT code. That relaxed each cell's atoms again at its volume, to 0.003 eV/Å, and found its force constants by perturbation theory, at 500 eV and the k-point (¼, ¼, ¼). They were interpolated to 4×4×4 wavevectors, with the long-ranged forces of the Born charges. Those forces are left out in cells 2 and 4, where the filled and empty levels at that k-point, which may be a defect's, lie within 0.5 eV, and the levels there are smeared by 0.05 eV. A mode's diffusivity sums its couplings to the others by the heat flux, and we gave that sum's delta function a Gaussian's standard deviation of 2.5 to 2.7 meV, which is four spacings of the lower half of the modes. The modes have Bose–Einstein statistics, and the structure is frozen at every temperature. Anharmonicity, the long free paths of sound waves, any electrons' heat and a film's interfaces are left out.", "known_error": "It failed its check, and can read far too low. For 17 films of silicon nitride, silicon and carbon at room temperature, it gave a median 0.7 of the measured value, and 0.4 to 1.0 for eight in ten. It told them apart no better than one constant does. Hydrogenated silicon came out at a third of the measured value, and a bulk diamond-like carbon at under a tenth. Three carbon films read 0.8 to 1.5 at room temperature, and 0.4 to 0.9 at 100 K.", "numerical_tests": "In tests on ten networks' cells, more k-points moved the value at 300 K by 1% or less, and the Born charges' forces by up to 3%. Twice the atoms raised silicon's by 11%. VASP's force constants, with our own sum, agreed within about 1% in one cell.", "cautions": ["Some of these results are doubtful; see the notes after them."], "at_300_k_w_per_m_k": 1.98, "its_standard_error_over_the_cells": 0.03, "by_cell_at_300_k_w_per_m_k": {"1": 2.0, "2": 2.0, "3": 2.01, "4": 2.03, "5": 1.88}, "thermal_diffusivity_at_300_k_mm2_per_s": 0.855, "by_temperature_w_per_m_k": {"100 K": 0.473, "150 K": 0.887, "200 K": 1.3, "250 K": 1.67, "300 K": 1.98, "400 K": 2.45, "500 K": 2.75, "600 K": 2.96}, "notes_on_the_results": {"cautions": ["In cell 2, some interpolated modes away from Γ are imaginary, and are left out.", "In every cell, halving or doubling the Gaussian changes the value at 300 K by 11 to 15%.", "In every cell, halving or doubling the Gaussian changes the value at 100 K by 36 to 43%."]}}, "minimum_thermal_conductivity": {"method": "Cahill and Pohl's formula, for comparison, with the speeds of sound from Voigt's averages of VASP's r²SCAN+rVV10 elastic constants. For those a learned potential proposed how the ions follow a strain.", "known_error": "For 17 films, the value at 300 K was a median 0.75 of the measured one, and 0.55 to 1.5 for eight in ten. It told them apart no better than one constant does.", "longitudinal_and_transverse_speeds_km_per_s": [13.4, 7.97], "at_300_k_w_per_m_k": 1.9, "at_high_temperature_w_per_m_k": 4.6}, "thermodynamics": {"method": "Our harmonic sums over the same r²SCAN+rVV10 modes of our DFT code, at constant volume.", "known_error": "They weren't checked against measurements. They leave out anharmonicity, expansion, the glass transition and the configurational entropy.", "heat_capacity_j_per_g_k": {"100 K": 0.096, "150 K": 0.243, "200 K": 0.424, "250 K": 0.612, "300 K": 0.794, "400 K": 1.11, "500 K": 1.34, "600 K": 1.51}, "vibrational_entropy_at_300_k_j_per_k_and_mole_of_atoms": 5.08, "zero_point_energy_mev_per_atom": 161.0}, "vibrations": {"method": "Our sums over the same harmonic r²SCAN+rVV10 modes and Allen–Feldman diffusivities of our DFT code, with the cells pooled. A participation ratio is 1 where all atoms share a mode's energy equally.", "known_error": "They weren't checked against measurements. In four cells of various glasses, VASP's wavenumbers agreed within about 5 cm⁻¹ (root mean square). So small a cell describes the lowest band poorly, and overstates a localised mode's participation ratio.", "columns": ["per cent of the modes", "their mean diffusivity in mm²/s", "per cent of the conductivity at 300 K", "their mean participation ratio at Γ", "per cent of the infrared intensity at Γ, by the Born charges of cells 1, 3 and 5"], "by_wavenumber_per_cm": {"0 to 200": [1.6, 3.378, 15.9, 0.22, 0.3], "200 to 400": [10.6, 1.08, 30.2, 0.42, 2.5], "400 to 600": [17.2, 0.815, 27.9, 0.49, 5.6], "600 to 800": [19.5, 0.664, 17.6, 0.49, 10.9], "800 to 1000": [15.9, 0.446, 5.9, 0.4, 15.1], "1000 to 1200": [16.7, 0.253, 2.0, 0.35, 23.0], "1200 to 1400": [12.2, 0.139, 0.4, 0.21, 24.5], "1400 to 1600": [4.1, 0.073, 0.0, 0.09, 10.9], "1600 to 1800": [0.6, 0.003, 0.0, 0.02, 0.8], "2000 to 2200": [0.1, 0.055, 0.0, 0.01, 1.5], "2600 to 2800": [0.1, 0.014, 0.0, 0.01, 1.4], "2800 to 3000": [0.2, 0.004, 0.0, 0.01, 1.4], "3000 to 3200": [0.5, 0.0, 0.0, 0.01, 0.5], "3200 to 3400": [0.5, 0.0, 0.0, 0.01, 0.9], "3400 to 3600": [0.3, 0.0, 0.0, 0.01, 0.7], "3600 to 3800": [0.1, 0.0, 0.0, 0.01, 0.1]}}, "dielectric_response": {"method": "Perturbation theory in r²SCAN+rVV10 by our DFT code, on a shifted 2×2×2 mesh, with the ions' part from the harmonic modes at Γ. One soft mode can dominate that part in a cell, so these are medians over cells 1, 3 and 5.", "known_error": "These weren't checked against measurements, and defect levels in a quenched cell's gap can inflate them. In 16 cells the electronic constant was a median 7% above that of a method in VASP, and the static one 11%.", "electronic_dielectric_constant": 6.31, "static_dielectric_constant": 9.76, "mean_born_charges_e": {"B": 1.97, "C": -0.33, "H": 0.27, "N": -2.13}}, "notes_on_the_results": {"remarks": ["1 of the 6 melts ended with crystallites or stacked layers, and is left out."]}, "run_times": ["r²SCAN+rVV10 relaxation, perturbation theory with a field and Allen–Feldman sums in our DFT code, 3 runs (102 to 104 atoms): 239 to 377 s each on 16 vCPUs (AMD EPYC).", "r²SCAN+rVV10 relaxation, perturbation theory and Allen–Feldman sums in our DFT code, 2 runs (104 atoms): 286 to 322 s each on 16 vCPUs (AMD EPYC)."]}